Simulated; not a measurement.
{"material": "amorphous SiO₂/largely crystalline HfO₂ with an oxide layer of 50% Ga and 50% Li", "family": "dipole layers between amorphous silica and largely crystalline hafnia", "design": {"dopant": "Li", "codopant": "Ga", "share": 50}, "added_cations_1e14_per_cm2": {"Ga": 3.63, "Li": 3.63}, "method": "Learned potentials made this structure. NEP89 quenched the two films, and PET-MAD relaxed them, and then, with every mass set to 25 u, melted the middle of the stack at 5000 K, held it at 3200 K for 4.5 ps, cooled it to 1400 K in 9 ps and then to 100 K, and relaxed it. r²SCAN at 500 eV (PAW, Γ point, dipole correction) then relaxed it for up to 12 steps, towards 0.12 eV/Å. Atoms tagged 0 stayed where the potentials put them, and those tagged 2 moved as one body. The undoped stacks' and crystalline oxides' values were calculated beforehand in the DFT code, with the same PAW files. A threshold shift is the vacuum step of a blank, which is the same stack with a layer of HfO₂, less this stack's.", "check_against_measurements": "This method missed its check: for six elements, differences between mean shifts were 0.32 V off, where 0.25 was allowed and predicting no change gives 0.44. That supports a large change's direction, and not its size. The other quantities are unchecked. No measured shift was compared for Ga. No measured shift was compared for Li.", "limits": "There is no silicon channel, gate metal or fixed charge, and the layer was put at the interface by hand. The potentials have no explicit long-range electrostatics. PET-MAD's energies favour large dipoles more than r²SCAN's do, so it probably exaggerates differences between layers. The slab's free faces can set its gap. The melt's height is fixed by an assumed volume for each oxide, which the added thickness mostly repeats.", "note": "This is one small glass. Its step scatters from glass to glass by 0.6 to 1.2 V, depending on the layer, so only the mean of many is a prediction. A state's shares are as the DFT code divides it among the atoms, and another division would give other shares.", "zero_of_the_shifts": "The blank only adds HfO₂ to HfO₂, which should shift nothing, yet its vacuum step lies 0.26 ± 0.05 V from that of the stack with no layer, for an unknown cause. So the zero of these shifts is unsure by about that much, and those from the blank were mostly more negative than the measured ones.", "threshold_shift_of_all_cells_V": {"mean": -0.603, "standard_error": 0.082, "cells": 127, "mean_from_the_stack_with_no_layer": -0.336}, "r2SCAN": {"vacuum_step_hafnia_less_silica_eV": -0.374, "slab_gap_eV": 4.096, "highest_filled_state_shares": {"O": 0.96, "Si": 0.0, "Hf": 0.03, "Li": 0.0, "Ga": 0.01}, "lowest_empty_state_shares": {"O": 0.61, "Si": 0.1, "Hf": 0.06, "Li": 0.06, "Ga": 0.17}, "threshold_shift_V": -1.322, "largest_force_left_eV_per_angstrom": 0.055, "dopants": {"Ga": {"effective_coordination_number": 4.16, "oxygen_bond_angstrom": 1.875, "share_of_its_oxygens_on_Si": 0.21, "share_of_its_oxygens_on_Hf": 0.79}, "Li": {"effective_coordination_number": 3.13, "oxygen_bond_angstrom": 2.019, "share_of_its_oxygens_on_Si": 0.55, "share_of_its_oxygens_on_Hf": 0.36}}, "Si_O_Si_bridges": 45, "oxygens_on_one_Si": 6, "O_O_bonds": 0}, "structure_from_the_learned_potentials": {"cell_angstrom": [10.5, 10.5, 28.0], "elements": "O O O O O Si Si O O O O O O O Si O O Si O O O Si Si Si Si O O Si O O O Si O Si O O O O O O O Si O O O Si O Si O O Si Si O O Si O Si O O Si Si O O O Si O Si O O Si O Si O O O O Hf Hf O Hf Hf O O O O O O O O Hf O O Hf Hf O Hf O Hf Hf O O O Hf O Hf Hf O Hf O Hf O O O O Hf O Hf Hf O Hf O Hf O Hf O O O O O O O O O O O O O O O Hf Hf Hf O O Li O Ga O O O Li O Li O Ga O O Ga Ga Li", "tags": "0001000011000001111000010111010011111001001001101011111011010011100111102112122122111112222121222111112112221121221212221112111222121122212121121111111111111111", "positions_angstrom": [[8.595, 2.858, 5.202], [7.49, 2.323, 7.512], [4.572, 2.184, 7.796], [4.239, 6.404, 11.896], [8.938, 7.068, 8.453], [7.246, 3.088, 6.103], [4.482, 1.883, 6.207], [7.182, 4.684, 6.385], [1.841, 4.572, 17.247], [5.335, 10.259, 8.984], [0.291, 10.341, 7.866], [3.583, 8.041, 5.75], [9.866, 8.601, 6.16], [5.073, 6.066, 6.314], [10.054, 2.414, 5.804], [10.016, 4.235, 11.393], [1.889, 5.232, 12.04], [4.801, 1.329, 9.154], [5.661, 1.86, 12.91], [5.875, 2.416, 5.523], [7.478, 7.368, 6.351], [3.532, 6.531, 6.354], [8.811, 2.454, 8.434], [4.087, 8.033, 11.98], [6.568, 6.095, 6.888], [8.656, 3.792, 9.272], [3.351, 0.777, 9.766], [4.166, 2.561, 13.203], [2.935, 6.519, 7.874], [3.416, 4.89, 9.889], [10.207, 0.818, 5.466], [3.209, 9.513, 6.337], [4.021, 3.658, 11.999], [9.51, 7.545, 12.989], [0.25, 8.544, 13.388], [3.061, 1.396, 13.244], [8.984, 1.168, 9.364], [2.65, 5.409, 5.54], [6.499, 6.269, 8.509], [5.737, 2.084, 10.217], [4.184, 0.282, 5.962], [2.167, 3.931, 6.081], [0.99, 5.783, 9.649], [8.343, 9.506, 7.979], [10.048, 2.59, 7.414], [7.64, 6.767, 9.537], [7.702, 2.933, 11.597], [9.527, 10.202, 8.876], [7.863, 5.644, 10.711], [0.786, 3.398, 5.378], [3.427, 5.049, 11.504], [1.705, 8.34, 14.185], [9.96, 9.433, 10.2], [3.622, 8.617, 10.507], [0.527, 5.471, 11.225], [2.064, 4.099, 7.715], [3.8, 9.733, 9.347], [2.943, 8.374, 13.082], [1.741, 9.798, 5.742], [8.494, 4.126, 10.831], [8.673, 8.107, 7.184], [3.147, 9.31, 7.94], [10.196, 6.814, 11.642], [5.571, 8.668, 12.281], [7.033, 9.034, 11.636], [3.262, 2.797, 5.676], [2.335, 5.307, 8.786], [7.186, 8.136, 10.282], [7.148, 0.184, 11.532], [6.577, 1.738, 11.563], [8.339, 8.633, 12.545], [0.245, 10.005, 6.276], [4.025, 2.787, 22.732], [5.108, 2.839, 19.2], [4.184, 3.47, 14.523], [1.584, 2.786, 22.792], [1.454, 9.8, 17.424], [2.733, 4.536, 22.367], [9.233, 8.035, 20.778], [8.407, 5.112, 15.415], [0.144, 6.285, 21.268], [9.274, 9.791, 22.728], [7.976, 2.628, 18.779], [5.168, 6.303, 19.028], [6.411, 5.962, 15.537], [5.509, 1.109, 17.284], [0.007, 8.293, 17.089], [9.273, 2.79, 22.73], [6.832, 2.788, 22.785], [2.732, 1.035, 22.366], [6.513, 1.038, 20.967], [10.191, 6.273, 19.098], [7.979, 4.537, 22.359], [9.145, 0.983, 18.515], [1.583, 9.784, 22.791], [0.146, 2.787, 21.262], [9.236, 1.044, 20.774], [1.273, 2.6, 17.284], [3.903, 1.062, 18.651], [5.224, 9.808, 19.147], [6.858, 3.319, 15.681], [2.742, 9.83, 18.968], [2.732, 8.034, 22.368], [7.941, 0.413, 16.624], [1.227, 6.537, 16.971], [5.394, 6.288, 21.258], [6.509, 4.538, 20.968], [7.98, 8.037, 22.36], [9.048, 3.893, 14.038], [6.398, 2.999, 17.674], [3.985, 1.038, 20.78], [9.645, 3.239, 16.657], [6.833, 6.288, 22.784], [4.026, 9.79, 22.738], [9.276, 8.131, 18.671], [3.984, 8.042, 20.781], [3.843, 8.043, 18.64], [7.982, 1.038, 22.358], [1.261, 1.037, 20.976], [0.148, 9.785, 21.261], [1.366, 2.604, 15.216], [9.315, 4.426, 18.43], [2.56, 8.148, 17.072], [5.395, 2.787, 21.259], [0.0, 2.755, 19.044], [7.659, 7.795, 17.574], [9.807, 5.712, 16.712], [1.259, 4.538, 20.981], [1.585, 6.285, 22.798], [4.028, 6.288, 22.734], [1.614, 6.964, 15.008], [6.833, 9.788, 22.786], [7.457, 4.943, 17.794], [2.56, 6.394, 18.763], [9.23, 4.543, 20.775], [3.981, 4.542, 20.778], [9.274, 6.287, 22.739], [0.02, 9.82, 19.118], [1.261, 8.032, 20.979], [6.566, 9.703, 17.599], [5.394, 9.788, 21.262], [3.505, 4.606, 18.694], [7.993, 9.859, 18.999], [6.51, 8.039, 20.969], [10.473, 7.726, 9.836], [1.773, 9.745, 15.065], [5.365, 4.454, 15.384], [0.061, 0.811, 17.043], [4.797, 4.394, 17.156], [5.242, 8.159, 17.132], [6.924, 1.493, 15.264], [10.252, 0.966, 13.986], [9.524, 10.474, 15.584], [2.664, 2.745, 18.828], [6.283, 6.51, 17.432], [8.933, 6.586, 14.099], [2.617, 1.0, 17.035], [1.655, 0.984, 14.333], [10.048, 2.652, 14.8], [9.872, 10.146, 12.04]]}, "structure_after_r2SCAN": {"cell_angstrom": [10.5, 10.5, 28.0], "elements": "O O O O O Si Si O O O O O O O Si O O Si O O O Si Si Si Si O O Si O O O Si O Si O O O O O O O Si O O O Si O Si O O Si Si O O Si O Si O O Si Si O O O Si O Si O O Si O Si O O O O Hf Hf O Hf Hf O O O O O O O O Hf O O Hf Hf O Hf O Hf Hf O O O Hf O Hf Hf O Hf O Hf O O O O Hf O Hf Hf O Hf O Hf O Hf O O O O O O O O O O O O O O O Hf Hf Hf O O Li O Ga O O O Li O Li O Ga O O Ga Ga Li", "tags": "0001000011000001111000010111010011111001001001101011111011010011100111102112122122111112222121222111112112221121221212221112111222121122212121121111111111111111", "positions_angstrom": [[8.595, 2.858, 5.202], [7.49, 2.323, 7.512], [4.572, 2.184, 7.796], [4.396, 6.444, 11.83], [8.938, 7.068, 8.453], [7.246, 3.088, 6.103], [4.482, 1.883, 6.207], [7.182, 4.684, 6.385], [2.418, 4.748, 17.061], [5.431, 10.272, 8.824], [0.291, 10.341, 7.866], [3.583, 8.041, 5.75], [9.866, 8.601, 6.16], [5.073, 6.066, 6.314], [10.054, 2.414, 5.804], [10.16, 4.261, 11.281], [2.033, 5.254, 12.018], [4.918, 1.326, 9.124], [5.907, 1.903, 12.828], [5.875, 2.416, 5.523], [7.478, 7.368, 6.351], [3.532, 6.531, 6.354], [8.811, 2.454, 8.434], [4.3, 8.072, 11.898], [6.568, 6.095, 6.888], [8.694, 3.825, 9.219], [3.51, 0.749, 9.796], [4.464, 2.657, 13.135], [2.935, 6.519, 7.874], [3.456, 4.894, 9.852], [10.207, 0.818, 5.466], [3.209, 9.513, 6.337], [4.278, 3.764, 11.948], [9.755, 7.697, 12.97], [0.5, 8.725, 13.271], [3.366, 1.496, 13.085], [8.986, 1.17, 9.357], [2.65, 5.409, 5.54], [6.499, 6.269, 8.509], [5.914, 2.07, 10.135], [4.184, 0.282, 5.962], [2.167, 3.931, 6.081], [1.042, 5.842, 9.648], [8.343, 9.506, 7.979], [10.048, 2.59, 7.414], [7.665, 6.756, 9.529], [7.895, 2.928, 11.541], [9.527, 10.202, 8.876], [7.947, 5.653, 10.703], [0.786, 3.398, 5.378], [3.569, 5.097, 11.459], [1.965, 8.492, 14.06], [10.0, 9.448, 10.189], [3.866, 8.583, 10.4], [0.654, 5.512, 11.238], [2.064, 4.099, 7.715], [3.93, 9.731, 9.282], [3.148, 8.519, 12.924], [1.741, 9.798, 5.742], [8.625, 4.156, 10.785], [8.673, 8.107, 7.184], [3.147, 9.31, 7.94], [10.352, 6.864, 11.651], [5.76, 8.701, 12.273], [7.214, 9.057, 11.614], [3.262, 2.797, 5.676], [2.335, 5.307, 8.786], [7.274, 8.133, 10.273], [7.313, 0.189, 11.445], [6.773, 1.739, 11.478], [8.527, 8.696, 12.512], [0.245, 10.005, 6.276], [4.678, 2.978, 22.531], [5.712, 3.007, 19.012], [4.595, 3.536, 14.466], [2.237, 2.977, 22.592], [2.019, 9.978, 17.245], [3.386, 4.727, 22.166], [9.886, 8.226, 20.577], [8.889, 5.228, 15.352], [0.798, 6.476, 21.067], [9.927, 9.982, 22.528], [8.566, 2.804, 18.632], [5.773, 6.487, 18.825], [6.879, 6.069, 15.365], [6.101, 1.292, 17.068], [0.549, 8.486, 16.918], [9.926, 2.981, 22.53], [7.485, 2.979, 22.584], [3.385, 1.227, 22.165], [7.166, 1.229, 20.766], [10.839, 6.473, 18.897], [8.632, 4.728, 22.159], [9.738, 1.169, 18.34], [2.237, 9.975, 22.59], [0.8, 2.978, 21.061], [9.889, 1.235, 20.574], [1.864, 2.781, 17.075], [4.502, 1.241, 18.437], [5.838, 9.995, 18.948], [7.356, 3.426, 15.487], [3.355, 10.017, 18.759], [3.385, 8.226, 22.167], [8.511, 0.563, 16.452], [1.75, 6.696, 16.866], [6.048, 6.479, 21.057], [7.162, 4.729, 20.768], [8.633, 8.228, 22.159], [9.54, 4.133, 13.881], [6.997, 3.183, 17.514], [4.638, 1.229, 20.58], [10.111, 3.411, 16.482], [7.486, 6.479, 22.583], [4.679, 9.981, 22.537], [9.854, 8.317, 18.493], [4.637, 8.233, 20.58], [4.422, 8.226, 18.437], [8.635, 1.229, 22.157], [1.914, 1.228, 20.776], [0.801, 9.976, 21.061], [1.794, 2.77, 15.009], [9.901, 4.604, 18.277], [3.105, 8.309, 16.882], [6.048, 2.978, 21.058], [0.612, 2.951, 18.828], [8.212, 7.932, 17.445], [10.361, 5.856, 16.585], [1.912, 4.729, 20.78], [2.239, 6.476, 22.598], [4.681, 6.479, 22.534], [1.943, 7.119, 14.865], [7.486, 9.98, 22.585], [8.035, 5.098, 17.571], [3.159, 6.573, 18.605], [9.883, 4.735, 20.575], [4.635, 4.733, 20.577], [9.927, 6.478, 22.539], [0.631, 10.01, 18.928], [1.914, 8.223, 20.778], [7.169, 9.85, 17.43], [6.047, 9.98, 21.062], [4.085, 4.777, 18.527], [8.599, 10.033, 18.823], [7.164, 8.23, 20.768], [10.536, 7.738, 9.842], [2.09, 9.896, 14.922], [5.852, 4.542, 15.214], [0.629, 1.005, 16.855], [5.356, 4.54, 16.999], [5.805, 8.353, 16.917], [7.229, 1.539, 15.279], [10.606, 1.137, 13.828], [10.045, 10.617, 15.433], [3.261, 2.909, 18.625], [6.812, 6.681, 17.215], [9.288, 6.81, 14.164], [3.192, 1.175, 16.819], [1.984, 1.12, 14.172], [10.455, 2.826, 14.654], [10.15, 10.296, 12.02]]}, "run_times": ["melt and quench of 2 cells with the learned potential PET-MAD, 64 runs (160 atoms): 3,092 to 6,317 s each on 4 vCPUs (AMD EPYC, Intel Xeon).", "r²SCAN relaxation, 128 runs (160 atoms): 94 to 675 s each on 16 vCPUs (AMD EPYC, Intel Xeon).", "HSE06 single point, 4 runs (160 atoms): 408 to 799 s each on 16 vCPUs (AMD EPYC, Intel Xeon)."]}